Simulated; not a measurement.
{"formula": "YSc2ZrO", "space_group": "P4/mmm", "property": "plasma frequency and Fermi velocity", "method": {"name": "r²SCAN", "program": "The DFT code and BoltzTraP2 26.3.1", "known_error": "In our tests on 28 metals, its plasma frequencies missed the measured ones by 13% in the median and were mostly too high, most of all in the magnets Fe and FeSn, at 1.7 and 2.6 times the measured."}, "notes": ["BoltzTraP2 interpolated the bands from 448 irreducible k-points. The sums over the Fermi surface are at 300 K, without spin–orbit coupling. The plasma frequency is Drude's, unscreened. All electrons are taken to have one mean free path λ, which isn't calculated. Correlations that make electrons heavier are left out.", "These are the figures of the magnetic order that is given, and can change much with that order.", "The remaining notes are on the crystal's structure and ground state.", "r²SCAN can give a metal moments that are too large, or that the real one lacks, and can choose the wrong order."], "caution": "The crystal's structure or ground state is in some doubt; see the notes after the results.", "structure": {"cell": {"a": 4.476, "c": 5.003}, "sites": [["Y", "1a", 0, 0, 0], ["Sc", "2e", 0, 0.5, 0.5], ["Zr", "1c", 0.5, 0.5, 0], ["O", "1b", 0, 0, 0.5]], "relaxed_in": "r²SCAN", "starting_structure": "a calculated one from the Alexandria database"}, "values": {"plasma_frequency_eV": 2.37, "rms_fermi_velocity_1e5_m_per_s": 2.28, "resistivity_times_mean_free_path_1e-16_ohm_m2": 21.9, "lowest_plasma_frequency_eV": 2.36, "highest_plasma_frequency_eV": 2.39, "resistivity_times_mean_free_path_along_best_axis_1e-16_ohm_m2": 21.0, "resistivity_times_mean_free_path_along_worst_axis_1e-16_ohm_m2": 22.3, "spin_polarisation_of_current_percent": -17}, "ground_state": {"method": "r²SCAN", "program": "dft", "energy_above_hull_meV_per_atom": 123, "magnetic_order": "ferromagnetic"}, "notes_on_the_results": {"notes": ["The plasma frequency is 2.36 eV in the ab plane and 2.39 along c, with a root mean square of 2.37.", "The resistivity times λ is 22.3 × 10⁻¹⁶ Ω m² in the ab plane and 21.0 along c, with a harmonic mean of 21.9.", "The mean plasma frequency is 1.53 eV for the majority spin and 1.81 eV for the minority spin, which add in squares. In these sums the two spins have 0.38 and 0.44 states per eV and atom, with root-mean-square velocities of 2.16 and 2.38 × 10⁵ m/s. With one relaxation time, the current's spin polarisation is 17%, in favour of the minority spin.", "The remaining notes are on the crystal's structure and ground state.", "In its magnetic order, a distortion shifts atoms by up to 0.07 Å, which is averaged out in the structure that is given."]}, "run_times": {"this_property": ["r²SCAN single point with band energies, 5 runs (10 atoms, 432 k-points, spin-polarised): from 16 s (bands at 80 k-points) to 36 s (bands at 448 k-points) on 16 vCPUs, summing to 1.9 min.", "BoltzTraP2, band interpolation and Boltzmann transport, 3 runs (10 atoms): from 3 s (17 bands, 80 irreducible k-points) to 5 s (18 bands, 448 irreducible k-points) on 4 vCPUs (Intel Xeon), summing to 12 s.", "Together these used 31 vCPU-minutes."]}}